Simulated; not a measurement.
{"material": "amorphous SiO₂/largely crystalline HfO₂ with an oxide layer of 75% Tm and 25% C", "family": "dipole layers between amorphous silica and largely crystalline hafnia", "design": {"dopant": "Tm", "codopant": "C", "share": 25}, "added_cations_1e14_per_cm2": {"C": 1.81, "Tm": 5.44}, "method": "Learned potentials made this structure. NEP89 quenched the two films, and PET-MAD relaxed them, and then, with every mass set to 25 u, melted the middle of the stack at 5000 K, held it at 3200 K for 4.5 ps, cooled it to 1400 K in 9 ps and then to 100 K, and relaxed it. r²SCAN in our DFT code at 500 eV (PAW, Γ point, dipole correction) then relaxed it for up to 12 steps, towards 0.12 eV/Å. Atoms tagged 0 stayed where the potentials put them, and those tagged 2 moved as one body. The undoped stacks' and crystalline oxides' values were calculated beforehand in our DFT code, with the same PAW files. A threshold shift is the vacuum step of a blank, which is the same stack with a layer of HfO₂, less this stack's. The learned potential is poor for open 4f shells, so it melted Lu in place of Tm, and only the DFT relaxation tells the two apart. There Tm is trivalent, with its 4f electrons held in the core, so their levels are left out of the gap. In trials with C alone, no chain of bonds joined the silica to the hafnia in 12 of 16 cells. The shift of such a cell is that of two separate faces with the oxide between them, and not of a bonded gate stack. About half of the carbon was free CO₂.", "check_against_measurements": "This method missed its check: for six elements, differences between mean shifts were 0.32 V off, where 0.25 was allowed and predicting no change gives 0.44. That supports a large change's direction, and not its size. The other quantities are unchecked. No measured shift was compared for C. No measured shift was compared for Tm.", "limits": "There is no silicon channel, gate metal or fixed charge, and the layer was put at the interface by hand. The potentials have no explicit long-range electrostatics. PET-MAD's energies favour large dipoles more than r²SCAN's do, so it probably exaggerates differences between layers. The slab's free faces can set its gap. The melt's height is fixed by an assumed volume for each oxide, which the added thickness mostly repeats.", "note": "This is one small glass. Its step scatters from glass to glass by 0.6 to 1.2 V, depending on the layer, so only the mean of many is a prediction. A state's shares are as our DFT code divides it among the atoms, and another division would give other shares.", "caution": "Some of these results are doubtful; see the notes after them.", "zero_of_the_shifts": "The blank only adds HfO₂ to HfO₂, which should shift nothing, yet its vacuum step lies 0.26 ± 0.05 V from that of the stack with no layer, for an unknown cause. So the zero of these shifts is unsure by about that much, and those from the blank were mostly more negative than the measured ones.", "threshold_shift_of_all_cells_V": {"mean": -0.318, "standard_error": 0.092, "cells": 124, "mean_from_the_stack_with_no_layer": -0.047}, "r2SCAN": {"vacuum_step_hafnia_less_silica_eV": -1.615, "slab_gap_eV": 3.991, "highest_filled_state_shares": {"O": 0.95, "Si": 0.03, "Hf": 0.0, "Tm": 0.02, "C": 0.0}, "lowest_empty_state_shares": {"O": 0.4, "Si": 0.0, "Hf": 0.6, "Tm": 0.0, "C": 0.0}, "threshold_shift_V": -0.24, "largest_force_left_eV_per_angstrom": 0.117, "dopants": {"C": {"effective_coordination_number": 2.96, "oxygen_bond_angstrom": 1.282, "share_of_its_oxygens_on_Si": 0.0, "share_of_its_oxygens_on_Hf": 0.17}, "Tm": {"effective_coordination_number": 5.7, "oxygen_bond_angstrom": 2.216, "share_of_its_oxygens_on_Si": 0.28, "share_of_its_oxygens_on_Hf": 0.48}}, "Si_O_Si_bridges": 44, "oxygens_on_one_Si": 8, "O_O_bonds": 0}, "structure_from_the_learned_potentials": {"cell_angstrom": [10.5, 10.5, 29.0], "elements": "O O O O O O O O O O Si O O Si O Si O Si Si Si O O Si O Si Si O O O O O O O O O Si Si Si Si O O O O Si Si Si Si O O O O O O Si O Si Si Si O Si Si O O O Si O O O O O O O Hf O O Hf O O O Hf Hf O Hf O Hf Hf Hf Hf O Hf O O Hf O O O Hf Hf Hf O O O O O O O O O O O O Hf Hf O Hf Hf O O O Hf O O Hf O O O O O Hf O O O O O O Hf O O Hf O O O O Hf O O O Tm O O O Tm O O Tm Tm Tm O O O C Tm C O O", "tags": "000000101001100110010111001110000001011111110011010100101011101010111111111211222211112211212122112222211112221211221211111121212122122122112222111111111111111111111", "positions_angstrom": [[5.554, 1.892, 6.12], [6.562, 4.452, 5.612], [10.26, 9.547, 7.558], [0.335, 1.472, 8.677], [4.855, 10.169, 7.485], [3.696, 0.195, 5.144], [0.992, 3.677, 12.624], [0.95, 10.071, 5.231], [2.649, 1.36, 9.699], [6.982, 8.707, 7.586], [5.445, 3.518, 6.415], [4.88, 8.9, 12.798], [3.008, 2.3, 14.031], [2.313, 3.588, 6.048], [0.058, 5.784, 7.823], [4.267, 6.45, 9.457], [10.085, 6.962, 18.054], [0.138, 5.9, 6.209], [1.889, 1.726, 8.28], [3.625, 8.33, 11.946], [4.656, 7.613, 8.39], [2.76, 5.805, 9.023], [1.517, 2.288, 13.333], [7.694, 3.908, 9.906], [2.177, 0.62, 5.604], [10.296, 10.442, 8.886], [9.897, 5.887, 11.904], [3.029, 9.685, 11.291], [9.033, 3.487, 11.92], [8.821, 9.131, 5.527], [3.919, 3.954, 5.957], [5.776, 3.847, 8.005], [0.394, 7.495, 5.859], [2.238, 0.575, 7.213], [6.264, 9.827, 5.344], [7.881, 9.282, 10.339], [7.304, 8.705, 5.972], [4.464, 2.392, 14.805], [1.081, 5.747, 9.185], [10.308, 8.426, 12.201], [8.779, 10.342, 9.469], [6.49, 4.719, 12.132], [4.068, 7.245, 10.849], [3.041, 5.947, 13.558], [7.601, 5.665, 6.055], [6.919, 4.729, 8.809], [7.447, 3.478, 11.498], [7.834, 9.743, 11.893], [7.612, 5.646, 7.677], [5.668, 5.615, 9.585], [9.173, 5.46, 5.608], [1.52, 1.163, 12.131], [2.057, 3.175, 7.596], [10.387, 9.056, 6.015], [0.825, 9.976, 10.055], [5.102, 0.3, 6.001], [5.15, 4.741, 13.041], [5.566, 8.991, 8.351], [0.594, 4.465, 10.117], [1.983, 0.324, 10.818], [10.386, 4.355, 11.62], [7.103, 7.134, 5.518], [3.602, 4.834, 12.428], [1.957, 2.213, 5.182], [9.996, 7.339, 11.109], [1.336, 4.87, 5.698], [6.261, 9.356, 9.831], [8.593, 7.792, 10.312], [2.701, 7.436, 12.973], [0.662, 7.095, 9.984], [0.732, 9.489, 14.594], [6.755, 2.083, 11.813], [4.82, 3.108, 18.296], [0.034, 1.709, 18.094], [8.538, 4.519, 19.69], [1.44, 7.326, 22.323], [6.526, 1.677, 18.077], [3.294, 7.269, 18.255], [8.44, 5.96, 23.799], [10.19, 4.661, 23.428], [4.942, 2.077, 22.326], [4.942, 5.958, 23.795], [10.23, 5.666, 19.671], [8.427, 1.792, 19.91], [1.511, 3.173, 18.645], [8.47, 8.332, 18.657], [6.688, 9.91, 23.425], [6.693, 4.664, 23.426], [2.005, 5.519, 14.682], [6.668, 0.422, 19.673], [6.689, 8.437, 22.033], [0.041, 4.372, 17.816], [1.439, 2.075, 22.328], [1.391, 7.055, 20.135], [1.439, 8.766, 23.848], [8.438, 0.708, 23.803], [5.122, 8.197, 18.23], [10.291, 0.993, 16.132], [10.188, 9.912, 23.426], [3.191, 3.187, 22.042], [10.19, 3.187, 22.04], [8.437, 8.767, 23.845], [4.944, 3.517, 23.853], [5.323, 3.499, 14.005], [4.719, 6.072, 14.019], [6.646, 4.194, 18.068], [4.919, 4.553, 19.846], [4.937, 0.708, 23.798], [10.19, 8.437, 22.036], [3.19, 8.438, 22.036], [6.958, 9.601, 18.003], [8.44, 7.325, 22.321], [3.225, 5.8, 19.705], [0.494, 1.921, 14.547], [4.939, 7.326, 22.322], [3.191, 4.661, 23.428], [1.575, 9.892, 19.718], [1.441, 5.956, 23.796], [8.5, 7.026, 20.208], [6.692, 5.59, 19.686], [9.997, 9.572, 18.211], [1.421, 4.55, 20.082], [10.207, 0.416, 19.717], [1.378, 1.851, 20.258], [8.441, 3.518, 23.853], [8.384, 9.764, 20.118], [10.187, 5.908, 21.841], [5.017, 7.046, 20.167], [8.44, 2.075, 22.328], [4.981, 1.808, 20.168], [1.439, 3.515, 23.856], [3.182, 0.659, 21.842], [4.967, 8.689, 16.362], [3.19, 5.91, 21.842], [10.186, 0.659, 21.843], [3.196, 0.556, 19.809], [4.94, 8.766, 23.849], [6.687, 0.66, 21.842], [8.263, 3.014, 18.202], [4.784, 9.829, 19.414], [1.437, 0.707, 23.8], [6.692, 5.91, 21.838], [6.693, 3.188, 22.039], [3.188, 9.913, 23.426], [8.548, 2.075, 16.433], [9.429, 7.204, 14.92], [1.35, 7.919, 16.091], [0.393, 5.864, 16.044], [4.498, 2.827, 16.343], [8.87, 5.172, 15.505], [8.986, 10.163, 15.682], [6.122, 0.237, 12.692], [5.365, 1.041, 14.638], [7.018, 9.587, 14.322], [1.356, 8.324, 18.316], [6.977, 0.394, 16.115], [5.668, 7.974, 14.585], [7.31, 6.559, 14.674], [3.088, 4.393, 18.156], [1.51, 10.067, 16.579], [1.203, 9.143, 15.698], [9.13, 9.104, 13.744], [8.488, 6.282, 15.025], [6.806, 7.012, 18.211], [3.086, 1.814, 18.307]]}, "structure_after_r2SCAN": {"cell_angstrom": [10.5, 10.5, 29.0], "elements": "O O O O O O O O O O Si O O Si O Si O Si Si Si O O Si O Si Si O O O O O O O O O Si Si Si Si O O O O Si Si Si Si O O O O O O Si O Si Si Si O Si Si O O O Si O O O O O O O Hf O O Hf O O O Hf Hf O Hf O Hf Hf Hf Hf O Hf O O Hf O O O Hf Hf Hf O O O O O O O O O O O O Hf Hf O Hf Hf O O O Hf O O Hf O O O O O Hf O O O O O O Hf O O Hf O O O O Hf O O O Tm O O O Tm O O Tm Tm Tm O O O C Tm C O O", "tags": "000000101001100110010111001110000001011111110011010100101011101010111111111211222211112211212122112222211112221211221211111121212122122122112222111111111111111111111", "positions_angstrom": [[5.554, 1.892, 6.12], [6.562, 4.452, 5.612], [10.26, 9.547, 7.558], [0.335, 1.472, 8.677], [4.855, 10.169, 7.485], [3.696, 0.195, 5.144], [1.088, 3.744, 12.564], [0.95, 10.071, 5.231], [2.662, 1.388, 9.686], [6.982, 8.707, 7.586], [5.445, 3.518, 6.415], [4.929, 8.938, 12.735], [3.106, 2.456, 13.978], [2.313, 3.588, 6.048], [0.058, 5.784, 7.823], [4.278, 6.443, 9.443], [10.443, 7.376, 17.847], [0.138, 5.9, 6.209], [1.889, 1.726, 8.28], [3.672, 8.38, 11.882], [4.656, 7.613, 8.39], [2.782, 5.808, 9.004], [1.616, 2.373, 13.297], [7.784, 3.933, 9.848], [2.177, 0.62, 5.604], [10.296, 10.442, 8.886], [9.91, 5.88, 11.848], [3.088, 9.733, 11.224], [9.123, 3.46, 11.871], [8.821, 9.131, 5.527], [3.919, 3.954, 5.957], [5.776, 3.847, 8.005], [0.394, 7.495, 5.859], [2.238, 0.575, 7.213], [6.264, 9.827, 5.344], [7.908, 9.284, 10.277], [7.304, 8.705, 5.972], [4.601, 2.519, 14.659], [1.104, 5.754, 9.155], [10.363, 8.405, 12.172], [8.764, 10.357, 9.4], [6.66, 4.83, 12.042], [4.112, 7.279, 10.813], [3.177, 6.014, 13.429], [7.601, 5.665, 6.055], [6.919, 4.729, 8.809], [7.547, 3.531, 11.435], [7.918, 9.82, 11.8], [7.612, 5.646, 7.677], [5.676, 5.606, 9.591], [9.173, 5.46, 5.608], [1.605, 1.205, 12.132], [2.057, 3.175, 7.596], [10.387, 9.056, 6.015], [0.815, 10.01, 10.085], [5.102, 0.3, 6.001], [5.285, 4.858, 12.894], [5.566, 8.991, 8.351], [0.639, 4.465, 10.072], [2.005, 0.36, 10.805], [10.448, 4.365, 11.57], [7.103, 7.134, 5.518], [3.736, 4.927, 12.282], [1.957, 2.213, 5.182], [10.024, 7.336, 11.074], [1.336, 4.87, 5.698], [6.272, 9.363, 9.828], [8.622, 7.802, 10.279], [2.74, 7.497, 12.902], [0.692, 7.101, 9.956], [0.801, 9.739, 14.48], [6.792, 2.165, 11.707], [5.168, 3.435, 18.105], [0.305, 2.134, 17.899], [8.912, 4.877, 19.404], [1.809, 7.698, 22.103], [6.819, 1.996, 17.912], [3.684, 7.619, 18.028], [8.809, 6.333, 23.579], [10.559, 5.033, 23.208], [5.312, 2.449, 22.106], [5.312, 6.33, 23.575], [10.599, 6.033, 19.446], [8.745, 2.154, 19.717], [1.865, 3.54, 18.413], [8.849, 8.71, 18.428], [7.057, 10.282, 23.205], [7.062, 5.037, 23.206], [2.192, 5.554, 14.581], [7.033, 0.786, 19.51], [7.058, 8.809, 21.813], [0.483, 4.82, 17.61], [1.808, 2.447, 22.108], [1.765, 7.42, 19.899], [1.808, 9.138, 23.628], [8.807, 1.08, 23.583], [5.499, 8.569, 18.133], [10.403, 1.06, 16.079], [10.557, 10.284, 23.206], [3.56, 3.559, 21.822], [10.559, 3.559, 21.82], [8.806, 9.139, 23.625], [5.313, 3.89, 23.633], [5.45, 3.607, 13.836], [4.846, 6.185, 13.877], [6.958, 4.53, 17.846], [5.289, 4.922, 19.654], [5.306, 1.08, 23.578], [10.559, 8.809, 21.816], [3.559, 8.81, 21.816], [7.267, 9.932, 17.935], [8.809, 7.697, 22.101], [3.592, 6.138, 19.484], [0.61, 2.026, 14.512], [5.308, 7.698, 22.102], [3.56, 5.033, 23.208], [1.914, 10.251, 19.448], [1.81, 6.329, 23.576], [8.878, 7.394, 19.982], [7.077, 5.927, 19.453], [10.343, 10.042, 17.883], [1.795, 4.898, 19.874], [10.579, 0.81, 19.494], [1.727, 2.216, 20.042], [8.81, 3.89, 23.633], [8.826, 10.12, 19.904], [10.556, 6.281, 21.621], [5.387, 7.412, 19.963], [8.809, 2.447, 22.108], [5.317, 2.182, 19.969], [1.808, 3.887, 23.636], [3.552, 1.032, 21.622], [5.379, 9.207, 16.273], [3.559, 6.282, 21.622], [10.555, 1.031, 21.623], [3.534, 0.91, 19.606], [5.309, 9.138, 23.629], [7.056, 1.032, 21.622], [8.541, 3.299, 17.946], [5.124, 10.185, 19.299], [1.806, 1.079, 23.58], [7.061, 6.282, 21.618], [7.062, 3.56, 21.819], [3.558, 10.285, 23.206], [8.767, 2.249, 16.279], [9.468, 7.4, 14.842], [1.674, 8.14, 15.803], [0.586, 6.148, 15.841], [4.816, 2.966, 16.183], [9.016, 5.371, 15.546], [9.006, 10.296, 15.597], [6.145, 0.293, 12.503], [5.427, 1.139, 14.424], [7.084, 9.693, 14.154], [1.747, 8.66, 18.05], [6.988, 0.505, 15.947], [5.769, 8.114, 14.538], [7.367, 6.66, 14.73], [3.472, 4.738, 17.947], [1.91, 10.28, 16.309], [1.478, 9.38, 15.471], [9.205, 9.286, 13.63], [8.569, 6.448, 15.035], [7.178, 7.372, 18.005], [3.411, 2.151, 18.113]]}, "notes_on_the_results": {"known_limit": "Where our DFT code holds a lanthanide's 4f shell in the core, it uses pslibrary's PAW files with an added f projector. That projector was set by agreement with VASP, so a repeat in VASP isn't wholly independent. "}, "run_times": ["melt and quench of 2 cells with the learned potential PET-MAD, 64 runs (165 atoms): 2,733 to 6,020 s each on 4 vCPUs (AMD EPYC).", "r²SCAN relaxation in our DFT code, 126 runs (165 atoms): 150 to 1,183 s each on 16 vCPUs (AMD EPYC, Intel Xeon).", "HSE06 single point in our DFT code, 4 runs (165 atoms): 540 to 1,807 s each on 16 vCPUs (AMD EPYC, Intel Xeon)."]}